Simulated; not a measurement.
{"formula": "Zr2Ir3Si5", "space_group": "Ibam", "property": "Bader charges", "method": {"name": "r²SCAN, with Bader's analysis of the density", "program": "our DFT code", "known_error": "In our tests on over 100 crystals, our DFT code's and VASP's mean charges of an element differed by 0.01 e in the median, and by about 0.3 e at most, in perchlorates, where our DFT code's match a calculation with all the electrons."}, "notes": ["Sites are numbered by element in the order of the structure's list, and are given only where an element's atoms differ by 0.05 e or more.", "A Bader charge is not an oxidation state: in a salt it's usually smaller, and in an alloy it also counts how the atoms share the space.", "Our own script averages the atoms' charges, and gives any maximum of the density on a bond between two like atoms of a non-metal or metalloid to those atoms.", "Electrons between the atoms, as in an electride, count as an atom's unless the density has a maximum there.", "The values leave out spin–orbit coupling."], "structure": {"cell": {"a": 9.942, "b": 10.929, "c": 5.774}, "sites": [["Zr", "8j", 0.219, 0.3661, 0], ["Ir", "4a", 0, 0, 0.25], ["Ir", "8j", 0.1174, 0.6393, 0], ["Si", "4b", 0.5, 0, 0.25], ["Si", "8g", 0, 0.2284, 0.25], ["Si", "8j", 0.1562, 0.1057, 0]], "relaxed_in": "r²SCAN", "starting_structure": "a calculated one from the Alexandria database"}, "values": {"mean_charges_e": {"Zr": 1.73, "Ir": -2.59, "Si": 0.86}, "charges_of_unlike_sites_e": {"Ir1": -1.85, "Ir2": -2.95, "Si1": 1.24, "Si2": 0.86, "Si3": 0.67}, "mean_basin_volumes_Å3": {"Zr": 14.2, "Ir": 24.2, "Si": 11.2}}, "ground_state": {"method": "r²SCAN", "program": "our DFT code", "energy_above_hull_meV_per_atom": 4, "magnetic_order": "none"}, "run_times": {"this_property": ["Our DFT code, r²SCAN single point with Bader charges (20 atoms, 320 k-points): 30 s on 16 vCPUs (AMD EPYC)."]}}